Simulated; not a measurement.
{"film": "amorphous In–Ga oxide (In:Ga = 1:5)", "defect": "a proton", "series": "Protons in whole cells of amorphous In–Ga–Zn oxides, from film to film", "method": "Plane-wave PAW DFT in our DFT code, at the one k-point (¼, ¼, ¼) and at the film's own fixed lattice. r²SCAN found the structures, with the middle of a smooth cutoff at 330 eV in the searches and then at 540 eV. HSE06, DD-PBE0 and HISS are single points at those structures, at 510 eV. DD-PBE0 has 1/ε∞ = 0.298 of exact exchange, by the film's calculated ε∞, and HISS is a double range-separated hybrid. An even number of electrons was relaxed without spin, and then tested for a lower magnetic state in r²SCAN, but not in the hybrids. \"HSE06, relaxed\" has each structure converged again in HSE06. The search alone was at the k-point (½, ½, ½). A site is named by the metals about its O in the perfect film. The proton was relaxed from three starts on every O, and from more on the lower ones, with no anneal of the film. The hydride was relaxed in holes throughout the cell, and again about the lowest. A minimum or a hop wasn't kept if its atoms that move over 0.5 Å are 20 or more, and form a chain across the cell, and so join their own images. A glass can relax for good when it's disturbed. So at low or limiting minima the defect was undone and the film relaxed, and any gain of over 0.05 eV was added back there, and at each minimum that is nearer to that film than to the first. That test can miss a gain, so a low site may still owe some of its depth to one. It can also find a gain that a form hadn't taken, which puts that form too high. H⁻ was also searched at a few single sites of the same cell, at (¼, ¼, ¼) and with its hops. The lowest of those forms count too where, after tests for a chain and for a gain, they lie clearly under the others in r²SCAN or in a hybrid's single point. At −1, H was also searched throughout the cell as a hydroxyl beside two electrons that metals trap, mostly by drawing two metals together as the O between them made way. That search was at (¼, ¼, ¼), and passed over any form whose undoing left the glass itself lower. Each such form has its own correction for images. It had no hops, so how fast it arises is unknown. The table's energies are r²SCAN single points at 540 eV on the search's structures. An O's lowest minimum may also be one that the search for hops came upon, and the low sites were searched hardest. The cell's lowest were relaxed again at 540 eV. A linear fit of ours, of the hybrids' energies to interatomic distances, then picked any further minima of charge +1 that a hybrid might put under the lowest, and up to three of those were converged too. One was passed over if it lay in another relaxed film, or if its own or a neighbour's undoing showed a gain in r²SCAN, or by that fit one of over half its depth in a hybrid. No value is the fit's. A formation energy has the Fermi level at the same method's conduction edge, with the atoms at rest, counts O from ½O₂ and H from ½H₂, and has Kumagai and Oba's correction for a charge's images, as the mean over the cell's converged structures at that charge. The level is the Fermi level at which the lowest forms that were found at the two charges tie, wherever they lie in the cell. It's counted from that edge, so one in the gap is negative. Lengths, charges and harmonic wavenumbers are r²SCAN's. In, Ga and Zn count as bonded to O within 2.65, 2.35 and 2.5 Å, and to H within 2.45, 2.2 and 2.25. A bond to O is broken or made if it passes that by 0.15 Å on both sides.", "film's_making": "The film is modelled by 8 cubic, periodic and stoichiometric cells of 180 atoms, with no surface and no hydrogen of their own. A learned potential cooled each from a melt, at 10 K/ps from 1,900 to 700 K, at no pressure. r²SCAN relaxed the cells to zero pressure, though a cube keeps a shear stress of about 1 GPa, and aged them: it put a vacancy (neutral, and +2) or a proton at each O, or a hydride beside each metal atom, relaxed, undid that and relaxed again, and kept any form that was over 0.04 eV lower with no O–O or metal–metal bond. A wider search can still find lower ones. A sputtered or ALD film isn't made so, and its structure may differ.", "known_errors": "In six cells of different compositions, r²SCAN's search for the proton went on with more starts at every O and about 70% more hops, which lowered the lowest site in one, by 0.06 eV. An anneal by a learned potential, of 32 ps at up to 900 K, then led to a deeper site in two, by 0.12 and 0.18 eV (9 and 15% of the long-range barrier), or in all six, by up to 0.5, if changes that span the cell count. None of those cells was of lowered density. Some of a site's depth in a hybrid may be a gain of the film's that r²SCAN lacks. The remaining tests were of defects at single sites in such films. Forms in five compositions were relaxed again in cells eight times as large, in r²SCAN at the lower cutoff and with no new search. Some bare vacancies then gave their electrons to the band, and fell by 0.4 to 1.5 eV (30% of r²SCAN's gap or more), so the small cell can hold forms that a film wouldn't. They were all three neutral ones whose filled level lay within 0.3 eV of the conduction edge, three of 13 from there to 0.7, and seven of nine at +1 within 0.6, but none of 13 deeper forms. With electrons kept at the defect, 39 levels moved by 0.05 eV (root mean square; 4% of that gap), and 81 formation energies by 0.06, but 20 others, in which more than five atoms move over 0.5 Å, by 0.18 (15%). At the same structures, 16 r²SCAN levels differed in VASP by 0.04 eV, and 40 formation energies by 0.07 (root mean squares; 3 and 5% of the gap). From each method's conduction edge, 29 levels lay on average 0.57 eV higher in r²SCAN than in the RPA with G₀W₀'s edge, and 0.40 higher in HSE06 (19 and 14% of G₀W₀'s gap). DD-PBE0's and HISS's differed from the RPA's by 2 and 5% of it (root mean squares), though their gaps are 17% wider. Those tests were made before the hydroxyl was searched at −1. With about twice the starts its energy stayed within 0.05 eV at 17 of 24 sites, fell at six, by up to 0.3 eV (about 25% of r²SCAN's gap), and rose at one, by 0.4. A site then also starts from the whole cell's other minima, which lowered about one in eight, by a median of 0.3 eV and up to 1.2. Others may be missed by as much. In cells eight times as large, 20 forms with two electrons trapped beside one H were relaxed again too. Five of the nine whose filled level lay over r²SCAN's conduction edge or within 0.3 eV of it gave them to the band, but none of 11 deeper ones. With their electrons kept, their levels moved by 0.05 eV (root mean square; 3% of r²SCAN's gap). With the hydroxyl, 13 r²SCAN levels differed in VASP by 0.02 eV (2% of the gap), and 11 lay on average 0.57 eV over the RPA's, HSE06's 0.36 over, DD-PBE0's 0.04 under and HISS's 0.06 over (19, 12, 1 and 2% of G₀W₀'s gap). The correction for images puts its whole charge at the H, which by a model of two point charges lowers its level by about 0.02 eV.", "lab_check": "We found no measured thermodynamic level or formation energy of this defect in an amorphous film, so those and their trends with composition are unchecked. r²SCAN and HSE06 make H a shallow donor in crystalline ZnO, In₂O₃ and β-Ga₂O₃, as H or muonium is observed to be, while DD-PBE0 and HISS put its (+1/−1) level 0.3 eV under β-Ga₂O₃'s conduction edge. In dense amorphous InGaZnO₄ each method makes the lowest H⁺ stabler than the lowest H⁻ up to the conduction edge, in all eight cells, and in HSE06 no neutral atom was stable at any of 58 sites, as measured carriers and muons imply. A hydroxyl beside two trapped electrons, which was searched after that check, is stabler than the cell's lowest H⁺ at the edge in one of them in DD-PBE0 and HISS, and in none in r²SCAN or HSE06. With no bar set, H⁻'s filled level there (at the 50 or so sites where it stood out from the valence band) was on average 27% shallower in HSE06 than a measured state that grows with H but may be OH's, and 3 to 6% deeper in HISS and DD-PBE0. Five of hydrogen's harmonic wavenumbers in crystalline ZnO and In₂O₃ were 5.3% from measured ones in r²SCAN (root mean square, with the stretches' anharmonicity taken out), which just misses our bar of 5%. HSE06's gap of amorphous InGaZnO₄ is 21% under measured ones, and DD-PBE0's and HISS's are 8 to 9% over.", "cell": {"name": "cell 2", "atoms": "In12 Ga60 O108", "side_Å": 12.98, "film's_density_g/cm³": 5.5, "defects_per_cm³": "5e+20"}, "table_in_r²SCAN": {"columns": "the O and its metals; and at its lowest minimum, H's distances to that O and to the next in Å, the furthest move of an atom of the film in Å, and the energy. Energies are in eV, over the table's lowest.", "rows": ["72 Ga3 0.972 1.91 0.4 1.28", "73 InGa3 0.980 1.91 0.5 0.81", "74 Ga3 0.971 2.11 0.3 0.61", "75 Ga3 1.052 1.50 0.7 0.60", "76 Ga3 1.028 1.48 0.5 1.22", "77 Ga3 0.983 1.78 0.5 0.21", "78 InGa2 0.977 1.97 0.2 0.75", "79 InGa2 0.973 1.94 0.7 0.63", "80 InGa2 0.977 2.27 0.3 0.93", "81 InGa2 0.973 2.03 0.8 0.73", "82 InGa2 0.970 2.41 0.8 0.88", "83 Ga3 0.993 1.74 1.4 0.65", "84 In2Ga2 0.970 2.36 0.4 0.89", "85 Ga3 0.972 2.34 0.3 0.77", "86 Ga3 0.975 2.27 0.8 1.06", "87 Ga3 0.982 1.74 0.7 0.44", "88 Ga3 1.028 1.52 0.2 0.81", "89 InGa2 0.997 1.93 0.4 1.29", "90 InGa2 0.978 2.23 0.2 1.27", "91 Ga3 0.972 2.33 0.6 1.08", "92 Ga3 0.992 1.73 1.0 1.27", "93 Ga3 1.024 1.64 1.0 0.91", "94 Ga4 0.970 2.09 0.5 1.33", "95 Ga3 0.980 1.85 0.8 0.39", "96 Ga3 0.980 2.07 0.4 0.64", "97 Ga3 0.984 1.85 0.4 0.96", "98 Ga3 1.001 1.63 0.7 0.52", "99 Ga3 0.987 1.75 0.2 1.28", "100 Ga3 0.988 1.90 0.2 1.38", "101 Ga3 0.970 2.70 0.8 1.71", "102 InGa2 0.971 2.19 0.3 0.85", "103 InGa2 0.977 2.05 0.4 1.07", "104 InGa2 0.974 2.22 0.2 0.80", "105 Ga3 0.991 1.84 0.2 0.69", "106 In2Ga2 1.024 1.53 0.4 0.99", "107 Ga3 1.028 1.72 0.3 1.71", "108 In2Ga 0.986 2.00 0.2 0.97", "109 Ga3 0.995 1.70 0.3 0.74", "110 Ga3 0.979 2.12 0.4 0.91", "111 InGa2 1.001 1.78 0.4 0.89", "112 InGa2 0.973 2.00 0.8 0.45", "113 Ga3 1.001 1.72 0.9 1.04", "114 Ga3 0.972 2.50 0.3 0.72", "115 InGa3 1.041 1.49 0.7 0.98", "116 Ga3 1.034 1.53 0.4 1.29", "117 Ga3 1.010 1.52 0.6 0.70", "118 Ga3 1.014 1.68 0.8 0.81", "119 In2Ga 1.078 1.39 1.3 0.07", "120 Ga3 0.984 1.69 0.5 1.31", "121 InGa2 1.002 1.73 0.2 1.59", "122 In2Ga2 0.975 2.12 0.5 0.68", "123 Ga3 0.974 2.36 0.6 0.76", "124 Ga3 0.988 1.98 0.4 1.33", "125 Ga3 0.970 2.43 0.2 0.97", "126 Ga3 0.981 2.29 0.3 1.76", "127 Ga3 0.976 2.17 0.7 0.52", "128 InGa2 1.031 1.46 0.8 0.72", "129 InGa2 1.031 1.57 0.4 0.77", "130 In2Ga2 1.002 1.64 0.9 0.80", "131 Ga3 0.990 1.88 0.5 1.05", "132 Ga3 1.006 1.70 0.6 1.04", "133 In2Ga 0.983 2.00 0.4 0.98", "134 InGa2 0.987 1.65 0.6 0.80", "135 InGa3 1.033 1.54 0.5 1.52", "136 Ga3 0.983 1.78 1.1 0.50", "137 InGa2 0.977 2.00 0.7 0.28", "138 In2Ga2 0.980 2.41 0.6 1.15", "139 Ga3 1.008 1.73 0.4 1.75", "140 InGa2 0.996 1.85 0.4 1.03", "141 InGa2 0.986 1.72 1.1 0.40", "142 InGa3 0.999 1.68 0.3 1.47", "143 In2Ga2 0.982 1.83 0.6 1.02", "144 Ga3 0.968 2.44 0.4 0.81", "145 Ga3 0.975 1.80 1.3 0.38", "146 InGa2 0.974 2.57 0.3 0.91", "147 InGa2 0.982 1.83 0.4 1.18", "148 InGa2 1.049 1.49 0.4 0.93", "149 In2Ga 1.048 1.53 0.4 0.67", "150 InGa2 1.007 1.61 0.7 0.69", "151 InGa2 0.979 2.30 0.3 1.16", "152 In2Ga2 0.974 2.16 0.6 0.93", "153 In2Ga 0.972 2.12 0.2 0.86", "154 Ga4 1.006 1.62 0.6 1.41", "155 In2Ga2 0.985 1.92 0.5 1.34", "156 In2Ga 0.974 2.27 0.4 0.64", "157 Ga3 0.968 2.83 0.4 0.79", "158 InGa2 0.999 1.73 0.3 0.41", "159 Ga3 1.028 1.61 0.4 0.95", "160 Ga3 1.009 1.54 0.8 0.62", "161 Ga3 0.997 1.75 0.2 0.68", "162 Ga3 0.994 1.85 0.2 1.10", "163 InGa3 0.972 2.35 0.7 0.81", "164 Ga3 0.987 1.88 0.3 0.64", "165 InGa2 0.979 1.89 0.3 1.02", "166 InGa2 0.988 1.77 0.3 0.77", "167 InGa2 1.028 1.57 0.4 1.00", "168 Ga3 0.973 2.38 0.4 1.00", "169 Ga3 0.984 1.71 1.1 0.76", "170 Ga3 0.977 2.13 0.5 1.58", "171 In2Ga2 1.003 1.67 0.5 1.54", "172 Ga3 0.982 2.22 0.3 1.34", "173 In3Ga 0.983 1.90 0.7 0.92", "174 InGa2 1.000 1.72 0.7 0.74", "175 InGa2 0.973 2.62 0.2 1.39", "176 Ga3 0.984 2.02 0.3 1.09", "177 InGa2 0.971 2.32 0.8 0.67", "178 Ga3 0.977 2.04 0.8 0.49", "179 Ga3 1.026 1.52 1.3 0.00"], "mean_eV": 0.92, "standard_deviation_eV": 0.35, "mean_by_metals_eV": {"In2Ga": "0.70 at 6 sites", "InGa2": "0.87 at 31 sites", "Ga3": "0.92 at 54 sites", "In2Ga2": "1.04 at 9 sites", "InGa3": "1.12 at 5 sites"}}, "cell's_gap_eV": {"r²SCAN": 2.07, "HSE06": 3.18, "DD-PBE0": 4.38, "HISS": 4.22, "HSE06, relaxed": 3.21}, "lowest_at_charge_+1": [{"site": "O 179 (Ga3)", "its_metals_in_the_perfect_film_(and_how_many_O_each_has)": "Ga at 1.85 Å (4 O), Ga at 1.91 Å (5 O), Ga at 1.97 Å (4 O)", "hydrogen_is": "a hydroxyl", "hydrogen": [{"nearest_O_Å": 1.026, "next_O_Å": 1.52, "between_those_O_Å": 2.54, "nearest_O's_metals": "Ga at 1.84 Å (4 O), Ga at 1.89 Å (5 O)", "Bader_charge_e": 0.65}], "H's_wavenumbers_cm⁻¹": [2553, 1346, 937], "film's_change": {"furthest_move": "Ga by 1.27 Å", "move_over_0.5_Å": "2 Ga and 3 O", "bonds_broken": "3 Ga–O", "bonds_made": "3 Ga–O"}, "atoms_within_3.5_Å_xyz": "H 0.00 0.00 0.00; O 0.05 0.28 -0.99; O 0.01 -0.14 1.52; Ga 0.88 1.92 -0.95; Ga -1.23 -0.65 -2.01; O -2.08 -1.43 -0.27; In -1.93 -0.83 1.91; Ga 1.49 -0.99 2.21; O 0.86 2.71 0.77; O 2.51 -0.07 -1.75; O -2.89 0.85 0.97; O -0.47 -2.43 -2.09; O 2.98 -0.56 1.19; In 0.24 1.92 2.66; O -2.66 0.59 -1.94; O -0.52 3.08 -1.33; Ga 3.18 -1.34 -0.51", "formation_energy_eV": {"r²SCAN": -0.7, "HSE06": -0.46, "DD-PBE0": 0.04, "HISS": -0.06, "HSE06, relaxed": -0.45}}, {"site": "O 119 (In2Ga)", "its_metals_in_the_perfect_film_(and_how_many_O_each_has)": "Ga at 1.85 Å (5 O), In at 2.04 Å (6 O), In at 2.24 Å (6 O)", "hydrogen_is": "a hydroxyl", "hydrogen": [{"nearest_O_Å": 1.077, "next_O_Å": 1.39, "between_those_O_Å": 2.46, "nearest_O's_metals": "Ga at 1.87 Å (4 O), In at 2.14 Å (6 O), In at 2.56 Å (6 O)", "Bader_charge_e": 0.65}], "H's_wavenumbers_cm⁻¹": [1756, 1351, 1214], "film's_change": {"furthest_move": "Ga by 1.27 Å", "move_over_0.5_Å": "2 Ga and 2 O", "bonds_broken": "3 Ga–O", "bonds_made": "2 Ga–O"}, "atoms_within_3.5_Å_xyz": "H 0.00 0.00 0.00; O -0.03 -0.13 1.07; O 0.03 0.34 -1.35; Ga 0.77 1.97 -1.35; Ga 1.48 -0.92 1.83; O -2.15 -1.36 -0.64; In -2.03 -0.76 1.51; Ga -1.21 -0.52 -2.39; O 0.77 2.79 0.39; O 2.93 -0.47 0.78; In 0.20 2.10 2.31; O -2.94 0.94 0.57; O 2.48 0.01 -2.18; O 2.06 -2.72 -0.28; O -0.52 -2.33 -2.49; Ga 3.13 -1.26 -0.93", "formation_energy_eV": {"r²SCAN": -0.63, "HSE06": -0.4, "DD-PBE0": 0.1, "HISS": -0.01, "HSE06, relaxed": -0.38}}], "lowest_H⁻_at_charge_−1,_from_156_starts": [{"hydrogen_is": "H on metal", "hydrogen": [{"nearest_O_Å": 2.428, "its_metals": "Ga at 1.74 Å (4 O), In at 1.95 Å (5 O)", "Bader_charge_e": -0.45}], "H's_wavenumbers_cm⁻¹": [1276, 1098, 817], "film's_change": {"furthest_move": "O by 1.31 Å", "move_over_0.5_Å": "1 O", "bonds_broken": "1 In–O", "bonds_made": "1 Ga–O"}, "atoms_within_3.5_Å_xyz": "H 0.00 0.00 0.00; Ga 1.31 -1.14 -0.17; In -1.75 -0.83 0.27; O 0.24 -1.69 -1.72; O -0.61 -1.85 1.70; O 1.96 -0.93 1.70; O -1.54 2.47 0.30; O 2.67 -0.45 -1.17; O 2.37 1.64 0.92; O -1.09 0.93 -2.70; O -2.97 0.63 -0.56; Ga -1.13 -0.88 -2.76; O -2.25 0.13 2.27; Ga 1.92 0.71 2.48; Ga -2.03 2.02 -1.48; O 0.19 0.77 3.26; O 1.68 -2.94 0.33; Ga -2.05 1.98 2.01", "formation_energy_eV": {"r²SCAN": 0.5, "HSE06": 0.37, "DD-PBE0": -0.12, "HISS": 0.07, "HSE06, relaxed": 0.35}}, {"hydrogen_is": "H on metal", "hydrogen": [{"nearest_O_Å": 2.238, "its_metals": "Ga at 1.56 Å (4 O), Ga at 1.95 Å (4 O)", "Bader_charge_e": -0.45}], "H's_wavenumbers_cm⁻¹": [1974, 1120, 597], "film's_change": {"furthest_move": "O by 0.49 Å"}, "atoms_within_3.5_Å_xyz": "H 0.00 0.00 0.00; Ga 0.75 -0.58 -1.24; Ga -1.07 1.50 -0.63; O -0.38 1.88 1.15; Ga 1.15 1.10 1.81; O 1.09 -2.17 -0.09; O -0.39 0.86 -2.25; O -2.56 0.50 0.02; O 1.35 -0.72 2.15; O -1.44 -1.79 1.53; Ga 0.33 -2.22 1.73; Ga -2.51 -1.36 0.09; O 2.32 0.32 -1.75; O 2.40 1.70 0.64; O 0.59 -1.83 -2.59; O -1.96 -2.14 -1.49; In -2.15 1.35 2.13", "formation_energy_eV": {"r²SCAN": 0.64, "HSE06": 0.47, "DD-PBE0": -0.03, "HISS": 0.11, "HSE06, relaxed": 0.44}}, {"hydrogen_is": "H on metal", "hydrogen": [{"nearest_O_Å": 2.433, "its_metals": "Ga at 1.53 Å (3 O)", "Bader_charge_e": -0.4}], "H's_wavenumbers_cm⁻¹": [2072, 802, 643], "film's_change": {"furthest_move": "O by 1.70 Å", "move_over_0.5_Å": "3 O", "bonds_broken": "2 Ga–O", "bonds_made": "1 Ga–O"}, "atoms_within_3.5_Å_xyz": "H 0.00 0.00 0.00; Ga 1.28 -0.23 -0.80; O -2.24 0.22 -0.91; Ga -1.24 1.68 -1.33; In -2.03 -1.46 0.32; O -0.74 2.49 0.27; O 2.57 -0.23 0.63; O -1.87 -0.04 1.90; O -0.09 0.91 -2.54; O -0.44 -2.77 0.02; O 0.59 -1.44 2.35; O 1.47 -1.71 -1.91; Ga -1.85 1.78 1.60; O 2.54 0.88 -1.61; Ga 2.09 -0.47 2.35", "formation_energy_eV": {"r²SCAN": 0.78, "HSE06": 0.55, "DD-PBE0": 0.0, "HISS": -0.03, "HSE06, relaxed": 0.51}, "notes": ["It came from the search at a single site, whose runs are in that one's record.", "The film doesn't go back once this form is undone, but in r²SCAN stays 0.63 eV over where it began, which could hide a gain of its own."]}], "level_(+1/−1)_with_H⁻_alone_at_−1,_from_the_conduction_edge_eV": {"r²SCAN": 0.6, "HSE06": 0.42, "DD-PBE0": -0.08, "HISS": 0.01, "HSE06, relaxed": 0.4}, "methods_agree_on_its_sign": false, "lowest_hydroxyls_beside_two_trapped_electrons_at_charge_−1,_from_367_starts": [{"hydrogen_is": "a hydroxyl", "hydrogen": [{"nearest_O_Å": 0.965, "next_O_Å": 2.31, "between_those_O_Å": 3.01, "nearest_O's_metals": "Ga at 1.94 Å (5 O), In at 2.18 Å (5 O)", "Bader_charge_e": 0.57}], "trapped_electrons": {"of_the_highest_filled_level": "In with 4 O has 22% (and gains 0.61 e), In with 5 O has 17% (and gains 0.48 e)", "closest_of_those_metals": "In–In at 2.77 Å, against 3.19 in the perfect film"}, "H's_wavenumbers_cm⁻¹": [3756, 948, 560], "film's_change": {"furthest_move": "O by 3.04 Å", "move_over_0.5_Å": "2 O", "bonds_broken": "2 In–O and 1 Ga–O", "bonds_made": "3 Ga–O"}, "atoms_within_3.5_Å_xyz": "H 0.00 0.00 0.00; O -0.10 -0.58 0.76; O -1.30 0.10 -1.91; Ga 1.25 -1.96 0.57; Ga -2.09 1.44 -0.90; O 0.20 -2.49 -1.01; O -2.03 1.54 0.95; In -2.07 -1.50 0.99; Ga -1.18 -1.72 -2.01; O 2.60 -1.23 -0.45; O 2.34 0.84 1.68; O -0.91 2.93 -0.91", "formation_energy_eV": {"r²SCAN": 0.01, "HSE06": -0.24, "DD-PBE0": -0.71, "HISS": -0.45, "HSE06, relaxed": -0.28}, "notes": ["It came from the search at a single site, whose runs are in that one's record.", "The film doesn't go back once this form is undone, but in r²SCAN stays 2.22 eV over where it began, which could hide a gain of its own."]}, {"hydrogen_is": "a hydroxyl", "hydrogen": [{"nearest_O_Å": 0.969, "next_O_Å": 2.15, "between_those_O_Å": 2.99, "nearest_O's_metals": "Ga at 1.89 Å (4 O), Ga at 2.03 Å (6 O)", "Bader_charge_e": 0.61}], "trapped_electrons": {"of_the_highest_filled_level": "In with 4 O has 23% (and gains 0.69 e), Ga with 3 O has 19% (and gains 0.50 e)", "closest_of_those_metals": "In–Ga at 2.53 Å, against 3.39 in the perfect film"}, "H's_wavenumbers_cm⁻¹": [3674, 998, 603], "film's_change": {"furthest_move": "O by 1.43 Å", "move_over_0.5_Å": "2 O, 1 In and 2 Ga", "bonds_broken": "3 In–O and 2 Ga–O", "bonds_made": "1 In–O and 2 Ga–O"}, "atoms_within_3.5_Å_xyz": "H 0.00 0.00 0.00; O -0.71 0.06 0.66; O 1.83 0.92 -0.68; Ga -1.04 1.86 1.13; O -1.50 -1.63 -1.11; Ga -1.96 -1.53 0.76; O 1.65 -2.09 0.31; O -0.41 0.59 -2.60; Ga 0.74 1.84 -1.89; Ga -1.99 0.01 -1.93; Ga 0.79 -1.90 1.88; O -0.67 2.67 -0.49; O 0.32 -0.60 3.10; In 2.84 -1.04 -1.09; O -0.80 -2.81 1.66; O 0.08 2.21 2.54; O 1.41 -1.69 -2.62", "formation_energy_eV": {"r²SCAN": 0.16, "HSE06": -0.1, "DD-PBE0": -0.59, "HISS": -0.41, "HSE06, relaxed": -0.13}, "notes": ["The film doesn't go back once this form is undone, but in r²SCAN stays 0.30 eV over where it began, which could hide a gain of its own."]}, {"hydrogen_is": "a hydroxyl", "hydrogen": [{"nearest_O_Å": 1.019, "next_O_Å": 1.52, "between_those_O_Å": 2.51, "nearest_O's_metals": "Ga at 1.85 Å (4 O), Ga at 1.97 Å (5 O)", "Bader_charge_e": 0.65}], "trapped_electrons": {"of_the_highest_filled_level": "In with 4 O has 27% (and gains 0.78 e), Ga with 5 O has 14% (and gains 0.33 e)", "closest_of_those_metals": "In–Ga at 2.67 Å, against 4.64 in the perfect film"}, "H's_wavenumbers_cm⁻¹": [2657, 1277, 904], "film's_change": {"furthest_move": "In by 2.05 Å", "move_over_0.5_Å": "1 In, 1 Ga and 1 O", "bonds_broken": "2 In–O and 2 Ga–O", "bonds_made": "1 Ga–O"}, "atoms_within_3.5_Å_xyz": "H 0.00 0.00 0.00; O 0.28 0.83 -0.53; O -0.57 -1.36 0.35; Ga 0.40 0.35 -2.44; Ga 0.34 2.48 0.30; Ga -1.43 -2.03 -1.10; O -0.42 -1.37 -2.51; O 2.07 -0.09 2.09; Ga -1.69 -1.68 1.76; O 2.10 -0.55 -2.01; O -2.53 1.77 0.13; O -0.20 2.35 2.04; Ga -2.58 0.86 -1.53; O -1.19 1.60 -2.58; O -1.46 -0.27 3.00; Ga 3.03 -1.32 -0.66; O 2.23 2.58 0.54", "formation_energy_eV": {"r²SCAN": 0.23, "HSE06": 0.05, "DD-PBE0": -0.37, "HISS": -0.11, "HSE06, relaxed": 0.01}, "notes": ["The film doesn't go back once this form is undone, but in r²SCAN stays 0.70 eV over where it began, which could hide a gain of its own."]}], "that_level_with_the_lower_of_H⁻_and_a_hydroxyl_beside_two_trapped_electrons_eV": {"r²SCAN": 0.36, "HSE06": 0.11, "DD-PBE0": -0.37, "HISS": -0.2, "HSE06, relaxed": 0.09}, "methods_agree_on_that_one's_sign": false, "notes": ["The defect was undone at 41 minima of charge +1, and the film gained under 0.05 eV at each."], "run_times": ["rough r²SCAN relaxations of a search, in our DFT code, 179 runs (180 to 181 atoms): 123 to 3,230 s each on 4 vCPUs (AMD EPYC, Intel Xeon).", "r²SCAN single points at the search's sites, with the search for lower states, in our DFT code, 4 runs (181 atoms): 54 to 106 s each on one H100.", "r²SCAN single points at the search's sites, with the search for lower states, in our DFT code (181 atoms): 12,061 s on 8 vCPUs (Intel Xeon).", "r²SCAN relaxation and single point, in our DFT code, 12 runs (180 to 181 atoms): 201 to 922 s each on 8 vCPUs (AMD EPYC, Intel Xeon).", "single points in HSE06, DD-PBE0, HISS, with the search for lower states, in our DFT code, 26 runs (180 to 181 atoms): 39 to 66 s each on one H100.", "HSE06 relaxation and single point, in our DFT code, 10 runs (180 to 181 atoms): 23 to 35 s each on one H100.", "single points in r²SCAN, HSE06, DD-PBE0, HISS, with the search for lower states, in our DFT code (180 atoms): 142 s on one H100.", "single points in HSE06, with the search for lower states, in our DFT code (180 atoms): 39 s on one H100.", "the whole cell's rough r²SCAN force constants, by finite differences, in our DFT code, 20 runs (181 atoms): 139 to 210 s each on one H100.", "r²SCAN saddle search and single point, in our DFT code, 16 runs (181 atoms): 213 to 1,268 s each on 8 vCPUs (AMD EPYC, Intel Xeon).", "HSE06 saddle search and single point, in our DFT code, 16 runs (181 atoms): 28 to 64 s each on one H100.", "the whole cell's rough r²SCAN force constants, by finite differences, in our DFT code (181 atoms): 12,387 s on 4 vCPUs (Intel Xeon).", "the molecule H₂ in each method, in our DFT code (2 atoms): 52 s on one H200.", "r²SCAN force constants by finite differences, in our DFT code, 9 runs (181 atoms): 207 to 1,057 s each on 8 vCPUs (AMD EPYC, Intel Xeon)."]}